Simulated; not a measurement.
{"formula": "Li4GaIrO6", "space_group": "C2", "property": "magnetic ground state among collinear orders", "method": {"name": "r²SCAN", "program": "dft", "known_error": "On insulators without a U in our tests, it told rightly whether a magnet has a net moment or is an antiferromagnet in 124 of 135, missed measured ordered moments by 0.4 μB on average, and gave an order to 9 of 22 that really have none. Its competing phases and elements may have used any of our builds. Put on one zero, their energies agreed within 0.13 meV per atom in nine of ten, but about one magnetic run in fifty ended in another state."}, "notes": ["The moments are spins alone, and a site's is that within a sphere whose radius is about 0.4 of its atom's shortest bond. That holds only a third to three quarters of a 4d or 5d ion's spin.", "A label such as O1 counts that element's sites, in the structure's order.", "The values with spin–orbit coupling rest on a further run, with no atom moved and the spins started along c. All the others leave it out.", "The ground state's two gaps alone don't show whether spin–orbit coupling has inverted the bands.", "The magnetic orders were compared without spin–orbit coupling, which is strong on Ir, and can change which is lowest."], "caution": "Some of these results are doubtful; see the notes after them.", "values": {"magnetic_order": "antiferromagnetic", "kind_of_order_is_decided_in_this_method": true, "net_moment_μB_per_formula_unit": 0.0, "site_moments_μB": {"Ir": [0.84, -0.84], "O1": [0.11, -0.11], "O2": [0.17, -0.17], "O3": [0.05, -0.05]}, "with_spin_orbit": {"sizes_of_spin_moments_μB": {"Ir": 0.74, "O": 0.1}}, "without_it_on_the_same_k_points": {"sizes_of_spin_moments_μB": {"Ir": 0.84, "O": {"from": 0.05, "to": 0.17}}}, "list_of_orders": [{"order": "the ground state's order (spins opposed in all of the Ir–Ir pairs at 5.05 Å, none at 5.06 Å and none at 5.10 Å)", "energy_meV_per_magnetic_atom": -3.9}, {"order": "parallel spins", "energy_meV_per_magnetic_atom": 0}, {"order": "spins opposed in none of the Ir–Ir pairs at 5.05 Å, half at 5.06 Å and 1/4 at 5.10 Å", "energy_meV_per_magnetic_atom": 8.5}, {"order": "spins opposed in all of the Ir–Ir pairs at 5.05 Å, all at 5.06 Å and half at 5.10 Å", "energy_meV_per_magnetic_atom": 12.5}]}, "structure": {"cell": {"a": 5.06, "b": 8.864, "c": 5.049, "beta": 109.32}, "sites": [["Li", "2a", 0, 0, 0], ["Li", "2a", 0, 0.3209, 0], ["Li", "2a", 0, 0.6687, 0], ["Li", "2b", 0, 0.1681, 0.5], ["Ga", "2b", 0, 0.8289, 0.5], ["Ir", "2b", 0, 0.4988, 0.5], ["O", "4c", 0.2255, 0.6638, 0.734], ["O", "4c", 0.2426, 0.4895, 0.2731], ["O", "4c", 0.2482, 0.8392, 0.2692]], "relaxed_in": "r²SCAN", "starting_structure": "a calculated one from the Open Quantum Materials Database"}, "ground_state": {"method": "r²SCAN", "program": "dft", "energy_above_hull_meV_per_atom": 25}, "notes_on_the_results": {"notes": ["By their coarse meshes of k-points, the list's energies can be several meV off.", "Spins are opposed in half of the Ir–Ir pairs at 5.05 Å and in none at 5.10 Å. The spins form alternating (001) layers, 4.8 Å apart.", "This is the lowest state found from eight collinear starts. The list's distances and energies, per Ir, are from rougher runs with fewer k-points, on the structure relaxed from parallel spins. With the two compared states relaxed and with the full k-points, this state lies 4.4 meV per Ir below parallel spins. The list leaves out further states, from +15.9 up.", "Without a U, the gap in r²SCAN of a compound with moments on an open d shell can be several times too narrow.", "By the formula's charges, its Ir has four 5d electrons, and in an octahedron spin–orbit coupling usually leaves such an ion with no moment (J = 0). So the real crystal may well have no moments on Ir, and no order of them. In our tests K₂OsBr₆ and Ba₂YIrO₆ kept their moments even with the coupling, though both are really non-magnetic (Warzanowski et al., doi:10.1103/PhysRevB.108.125120, 2023; and Hammerath et al., arXiv:1707.06027, 2017)."]}}